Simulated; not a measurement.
{"formula": "Zr2Pt9Al", "space_group": "P4/mmm", "property": "electric field gradients and quadrupole couplings", "method": {"name": "r²SCAN", "program": "dft", "known_error": "These runs use's own PAW data, which differ from the ground state's."}, "notes": ["The gradients are for atoms at rest. Vzz is the tensor's principal value of largest size. A coupling is the size of eQVzz/h, for the isotope's tabulated quadrupole moment Q (Stone, IAEA, INDC(NDS)-0833, 2021). A site's number counts its element's sites in the structure's order.", "Spin–orbit coupling is left out, which can move the gradients at and beside Pt. In our tests it moved some heavy elements' by next to nothing, and Bi's in Bi₂Se₃ by over half."], "caution": "Some of these results are doubtful; see the notes after them.", "structure": {"cell": {"a": 3.988, "c": 11.889}, "sites": [["Zr", "2g", 0, 0, 0.3281], ["Pt", "1c", 0.5, 0.5, 0], ["Pt", "2e", 0, 0.5, 0.5], ["Pt", "2h", 0.5, 0.5, 0.3303], ["Pt", "4i", 0, 0.5, 0.1608], ["Al", "1a", 0, 0, 0]], "relaxed_in": "r²SCAN", "starting_structure": "a calculated one from the Alexandria database"}, "values": {"sites": {"Zr": {"Vzz_1e21_V_per_m2": 0.17, "asymmetry": 0.0, "isotope": "91Zr", "quadrupole_coupling_size_MHz": 0.705, "highest_NQR_line_MHz": 0.212}, "Pt1": {"Vzz_1e21_V_per_m2": -10.3, "asymmetry": 0.0, "Vzz_axis": "along c"}, "Pt2": {"Vzz_1e21_V_per_m2": -7.61, "asymmetry": 0.01, "Vzz_axis": "at right angles to c"}, "Pt3": {"Vzz_1e21_V_per_m2": -9.52, "asymmetry": 0.0, "Vzz_axis": "along c"}, "Pt4": {"Vzz_1e21_V_per_m2": -10.3, "asymmetry": 0.02, "Vzz_axis": "at right angles to c"}, "Al": {"Vzz_1e21_V_per_m2": -0.08, "asymmetry": 0.0, "isotope": "27Al", "quadrupole_coupling_size_MHz": 0.275, "highest_NQR_line_MHz": 0.083}}}, "ground_state": {"method": "r²SCAN", "program": "dft", "energy_above_hull_meV_per_atom": 0, "magnetic_order": "none"}, "notes_on_the_results": {"notes": ["By Löwdin's projections in the DFT code, Pt1's d orbitals hold 9.00 electrons, and dxy + dx²−y² − (dxz + dyz)/2 − dz² is +0.04, with z along the axis of Vzz; Pt3's d orbitals hold 8.97 electrons, and dxy + dx²−y² − (dxz + dyz)/2 − dz² is −0.01, with z along the axis of Vzz; Pt4's d orbitals hold 8.99 electrons, and dxy + dx²−y² − (dxz + dyz)/2 − dz² is +0.02, with z along the axis of Vzz. These counts move charge from anions to cations, so they compare only between sites with like neighbours, and to about 0.03 electron. A positive imbalance makes Vzz more positive, but uneven p orbitals, which aren't counted, often outweigh it.", "The gradient at Pt1, Pt2, Pt3 and Pt4 is what is left of large parts that cancel.", "At Zr and Al, a coarser mesh of k-points may change the gradient by up to a quarter, or by 0.04 × 10²¹ V/m² where it is small.", "We haven't compared a gradient at Pt1, Pt2, Pt3 and Pt4 with measurement, so the known error doesn't cover it."]}, "run_times": {"this_property": ["r²SCAN single point with electric field gradients (12 atoms, 968 k-points): 40 s on 4 vCPUs (Intel Xeon).", "r²SCAN single point with electric field gradients on a coarser k-mesh as a check (12 atoms, 486 k-points): 49 s on 4 vCPUs (Intel Xeon).", "r²SCAN single point (12 atoms, 486 k-points): 33 s on 4 vCPUs (AMD EPYC).", "Together these used 8.1 vCPU-minutes."]}}